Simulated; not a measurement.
{"formula": "YScGa4", "space_group": "F-43m", "property": "Bader charges", "method": {"name": "r²SCAN, with Bader's analysis of the density", "program": "our DFT code", "known_error": "In our tests on over 100 crystals, our DFT code's and VASP's mean charges of an element differed by 0.01 e in the median, and by about 0.3 e at most, in perchlorates, where our DFT code's match a calculation with all the electrons."}, "notes": ["A Bader charge is not an oxidation state: in a salt it's usually smaller, and in an alloy it also counts how the atoms share the space.", "Our own script averages the atoms' charges, and gives any maximum of the density on a bond between two like atoms of a non-metal or metalloid to those atoms.", "Electrons between the atoms, as in an electride, count as an atom's unless the density has a maximum there."], "values": {"mean_charges_e": {"Y": 1.42, "Sc": 1.35, "Ga": -0.69}, "mean_basin_volumes_Å3": {"Y": 16.5, "Sc": 13.3, "Ga": 20.1}}, "structure": {"cell": {"a": 7.607}, "sites": [["Y", "4a", 0, 0, 0], ["Sc", "4c", 0.25, 0.25, 0.25], ["Ga", "16e", 0.6247, 0.6247, 0.6247]], "relaxed_in": "r²SCAN", "starting_structure": "a calculated one from the Alexandria database"}, "ground_state": {"method": "r²SCAN", "program": "our DFT code", "energy_above_hull_meV_per_atom": 118, "magnetic_order": "none"}, "run_times": {"this_property": ["Our DFT code, r²SCAN single point with Bader charges (6 atoms, 9×9×9 k-mesh): 14 s on 4 vCPUs (Intel Xeon)."]}}